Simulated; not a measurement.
{"formula": "C16H13N3O4S2", "space_group": "P-1", "property": "electric field gradients and quadrupole couplings", "method": {"name": "r²SCAN+rVV10", "program": "dft", "known_error": "In our tests on 74 crystals, 83 quadrupole couplings of various elements lay typically 10% from the measured ones, and within 25% four times in five, though small ones can be far off."}, "notes": ["The gradients are for atoms at rest. Vzz is the tensor's principal value of largest size. A coupling is the size of eQVzz/h, for the isotope's tabulated quadrupole moment Q (Stone, IAEA, INDC(NDS)-0833, 2021). A site's number counts its element's sites in the structure's order.", "Our tests had no ²H, and no ¹⁴N in a molecule. Where water or a CH₃, NH₃ or NH₄ group turns, a measured coupling is an average, and can be far smaller.", "The remaining notes are on the crystal's structure and ground state.", "In a crystal of molecules, the gap in r²SCAN+rVV10 was typically 35 to 45% narrower than by G₀W₀ in our tests."], "caution": "Some of these results are doubtful; see the notes after them.", "values": {"sites": {"C1": {"Vzz_1e21_V_per_m2": 4.25, "asymmetry": 0.22}, "C2": {"Vzz_1e21_V_per_m2": 0.99, "asymmetry": 0.16}, "C3": {"Vzz_1e21_V_per_m2": 2.74, "asymmetry": 0.81}, "C4": {"Vzz_1e21_V_per_m2": 3.14, "asymmetry": 0.21}, "C5": {"Vzz_1e21_V_per_m2": 1.79, "asymmetry": 0.96}, "C6": {"Vzz_1e21_V_per_m2": 2.83, "asymmetry": 0.67}, "C7": {"Vzz_1e21_V_per_m2": 3.42, "asymmetry": 0.14}, "C8": {"Vzz_1e21_V_per_m2": -2.21, "asymmetry": 0.21}, "C9": {"Vzz_1e21_V_per_m2": 3.52, "asymmetry": 0.11}, "C10": {"Vzz_1e21_V_per_m2": 3.71, "asymmetry": 0.16}, "C11": {"Vzz_1e21_V_per_m2": 3.49, "asymmetry": 0.16}, "C12": {"Vzz_1e21_V_per_m2": 3.2, "asymmetry": 0.25}, "C13": {"Vzz_1e21_V_per_m2": 3.04, "asymmetry": 0.23}, "C14": {"Vzz_1e21_V_per_m2": -1.85, "asymmetry": 0.94}, "C15": {"Vzz_1e21_V_per_m2": -2.17, "asymmetry": 0.35}, "C16": {"Vzz_1e21_V_per_m2": 3.16, "asymmetry": 0.25}, "H1": {"Vzz_1e21_V_per_m2": 2.72, "asymmetry": 0.07, "isotope": "2H", "quadrupole_coupling_size_MHz": 0.188, "highest_NQR_line_MHz": 0.144}, "H2": {"Vzz_1e21_V_per_m2": 2.78, "asymmetry": 0.08, "isotope": "2H", "quadrupole_coupling_size_MHz": 0.192, "highest_NQR_line_MHz": 0.148}, "H3": {"Vzz_1e21_V_per_m2": 2.76, "asymmetry": 0.04, "isotope": "2H", "quadrupole_coupling_size_MHz": 0.191, "highest_NQR_line_MHz": 0.145}, "H4": {"Vzz_1e21_V_per_m2": 2.76, "asymmetry": 0.02, "isotope": "2H", "quadrupole_coupling_size_MHz": 0.19, "highest_NQR_line_MHz": 0.144}, "H5": {"Vzz_1e21_V_per_m2": 2.79, "asymmetry": 0.04, "isotope": "2H", "quadrupole_coupling_size_MHz": 0.193, "highest_NQR_line_MHz": 0.146}, "H6": {"Vzz_1e21_V_per_m2": 2.78, "asymmetry": 0.06, "isotope": "2H", "quadrupole_coupling_size_MHz": 0.192, "highest_NQR_line_MHz": 0.147}, "H7": {"Vzz_1e21_V_per_m2": 2.9, "asymmetry": 0.06, "isotope": "2H", "quadrupole_coupling_size_MHz": 0.2, "highest_NQR_line_MHz": 0.153}, "H8": {"Vzz_1e21_V_per_m2": 2.83, "asymmetry": 0.05, "isotope": "2H", "quadrupole_coupling_size_MHz": 0.196, "highest_NQR_line_MHz": 0.149}, "H9": {"Vzz_1e21_V_per_m2": 2.83, "asymmetry": 0.02, "isotope": "2H", "quadrupole_coupling_size_MHz": 0.196, "highest_NQR_line_MHz": 0.147}, "H10": {"Vzz_1e21_V_per_m2": 2.73, "asymmetry": 0.05, "isotope": "2H", "quadrupole_coupling_size_MHz": 0.189, "highest_NQR_line_MHz": 0.144}, "H11": {"Vzz_1e21_V_per_m2": 2.79, "asymmetry": 0.07, "isotope": "2H", "quadrupole_coupling_size_MHz": 0.193, "highest_NQR_line_MHz": 0.148}, "H12": {"Vzz_1e21_V_per_m2": 2.84, "asymmetry": 0.06, "isotope": "2H", "quadrupole_coupling_size_MHz": 0.196, "highest_NQR_line_MHz": 0.15}, "H13": {"Vzz_1e21_V_per_m2": 2.88, "asymmetry": 0.07, "isotope": "2H", "quadrupole_coupling_size_MHz": 0.199, "highest_NQR_line_MHz": 0.153}, "O1": {"Vzz_1e21_V_per_m2": 11.5, "asymmetry": 0.06, "isotope": "17O", "quadrupole_coupling_size_MHz": 7.09, "highest_NQR_line_MHz": 2.13}, "O2": {"Vzz_1e21_V_per_m2": 11.6, "asymmetry": 0.04, "isotope": "17O", "quadrupole_coupling_size_MHz": 7.16, "highest_NQR_line_MHz": 2.15}, "O3": {"Vzz_1e21_V_per_m2": 11.7, "asymmetry": 0.01, "isotope": "17O", "quadrupole_coupling_size_MHz": 7.27, "highest_NQR_line_MHz": 2.18}, "O4": {"Vzz_1e21_V_per_m2": 11.5, "asymmetry": 0.06, "isotope": "17O", "quadrupole_coupling_size_MHz": 7.09, "highest_NQR_line_MHz": 2.13}, "N1": {"Vzz_1e21_V_per_m2": -5.51, "asymmetry": 0.96, "Vzz_axis": "at 46° to its shortest bond (to C)", "isotope": "14N", "quadrupole_coupling_size_MHz": 2.73, "highest_NQR_line_MHz": 2.69}, "N2": {"Vzz_1e21_V_per_m2": -8.79, "asymmetry": 0.15, "Vzz_axis": "at 79° to its shortest bond (to C)", "isotope": "14N", "quadrupole_coupling_size_MHz": 4.34, "highest_NQR_line_MHz": 3.42}, "N3": {"Vzz_1e21_V_per_m2": -5.95, "asymmetry": 0.63, "Vzz_axis": "at 45° to its shortest bond (to C)", "isotope": "14N", "quadrupole_coupling_size_MHz": 2.94, "highest_NQR_line_MHz": 2.67}, "S1": {"Vzz_1e21_V_per_m2": 3.31, "asymmetry": 0.3, "isotope": "33S", "quadrupole_coupling_size_MHz": 5.55, "highest_NQR_line_MHz": 2.82}, "S2": {"Vzz_1e21_V_per_m2": 3.38, "asymmetry": 0.25, "isotope": "33S", "quadrupole_coupling_size_MHz": 5.67, "highest_NQR_line_MHz": 2.86}}}, "structure": {"cell": {"a": 8.064, "b": 8.107, "c": 12.868, "alpha": 98.53, "beta": 108.32, "gamma": 100.8}, "sites": [["C", "2i", 0.0097, 0.3995, 0.2818], ["C", "2i", 0.1546, 0.7517, 0.7715], ["C", "2i", 0.2157, 0.2521, 0.2239], ["C", "2i", 0.2265, 0.4869, 0.1056], ["C", "2i", 0.2353, 0.3263, 0.1291], ["C", "2i", 0.2411, 0.3029, 0.4162], ["C", "2i", 0.2496, 0.5194, 0.007], ["C", "2i", 0.272, 0.2061, 0.0554], ["C", "2i", 0.2717, 0.8186, 0.4092], ["C", "2i", 0.2832, 0.3961, 0.9341], ["C", "2i", 0.2839, 0.7727, 0.5111], ["C", "2i", 0.297, 0.2359, 0.9582], ["C", "2i", 0.4104, 0.8149, 0.3669], ["C", "2i", 0.4203, 0.2664, 0.4636], ["C", "2i", 0.4403, 0.2303, 0.5686], ["C", "2i", 0.4375, 0.7309, 0.576], ["H", "2i", 0.0089, 0.4741, 0.3591], ["H", "2i", 0.0168, 0.4854, 0.2251], ["H", "2i", 0.1553, 0.8219, 0.8509], ["H", "2i", 0.1597, 0.8414, 0.7166], ["H", "2i", 0.153, 0.857, 0.3628], ["H", "2i", 0.1722, 0.772, 0.5408], ["H", "2i", 0.2024, 0.586, 0.1611], ["H", "2i", 0.2418, 0.6439, 0.988], ["H", "2i", 0.2761, 0.7042, 0.7885], ["H", "2i", 0.3013, 0.4244, 0.8581], ["H", "2i", 0.3275, 0.1408, 0.9032], ["H", "2i", 0.4046, 0.8491, 0.2878], ["H", "2i", 0.4427, 0.6965, 0.6547], ["O", "2i", 0.1338, 0.8752, 0.042], ["O", "2i", 0.1471, 0.1159, 0.6187], ["O", "2i", 0.3096, 0.4215, 0.6895], ["O", "2i", 0.4582, 0.9946, 0.1475], ["N", "2i", 0.1455, 0.3085, 0.4808], ["N", "2i", 0.18, 0.3412, 0.3124], ["N", "2i", 0.2311, 0.0957, 0.2229], ["S", "2i", 0.2532, 0.2665, 0.6025], ["S", "2i", 0.2788, 0.0208, 0.1111]], "relaxed_in": "r²SCAN+rVV10", "starting_structure": "a measured one from the Crystallography Open Database"}, "ground_state": {"method": "r²SCAN+rVV10", "program": "dft", "energy_above_hull_meV_per_atom": 284, "magnetic_order": "none"}, "notes_on_the_results": {"notes": ["By Löwdin's projections, N1's p orbital along the axis of Vzz holds 1.54 electrons, and the two across it 1.25 each on average; N2's p orbital along the axis of Vzz holds 1.57 electrons, and the two across it 1.17 each on average; N3's p orbital along the axis of Vzz holds 1.55 electrons, and the two across it 1.23 each on average. These counts move charge from anions to cations, so they compare only between sites with like neighbours, and to about 0.03 electron. In our tests such counts followed large changes of a gradient, but not always those of about 10%.", "Where the asymmetry is near 1, Vzz's sign and axis say little."]}, "run_times": {"this_property": ["r²SCAN+rVV10 single point with electric field gradients (76 atoms, 72 k-points): 62 s on 16 vCPUs (Intel Xeon).", "r²SCAN+rVV10 single point (76 atoms, 72 k-points): 1.8 min on 16 vCPUs (Intel Xeon).", "Together these used 46 vCPU-minutes."]}}